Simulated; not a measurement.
{"formula": "InTi5Se8", "space_group": "C2/m", "property": "Bader charges", "method": {"name": "r²SCAN, with Bader's analysis of the density", "program": "our DFT code", "known_error": "In our tests on over 100 crystals, our DFT code's and VASP's mean charges of an element differed by 0.01 e in the median, and by about 0.3 e at most, in perchlorates, where our DFT code's match a calculation with all the electrons."}, "notes": ["Sites are numbered by element in the order of the structure's list, and are given only where an element's atoms differ by 0.05 e or more.", "A Bader charge is not an oxidation state: in a salt it's usually smaller, and in an alloy it also counts how the atoms share the space.", "Our own script averages the atoms' charges, and gives any maximum of the density on a bond between two like atoms of a non-metal or metalloid to those atoms.", "Electrons between the atoms, as in an electride, count as an atom's unless the density has a maximum there.", "The remaining notes are on the crystal's structure and ground state.", "Without a U, r²SCAN can turn an insulating sulfide or selenide with moments into a metal, as r²SCAN did GaV₄S₈ in our tests, though most such metals had no gap in HSE06 either.", "r²SCAN can give a metal moments that are too large, or that the real one lacks, and can choose the wrong order."], "caution": "The crystal's structure or ground state is in some doubt; see the notes after the results.", "values": {"mean_charges_e": {"In": 0.71, "Ti": 1.58, "Se": -1.08}, "charges_of_unlike_sites_e": {"Se1": -1.09, "Se2": -1.14, "Se3": -1.04, "Se4": -1.03}, "mean_basin_volumes_Å3": {"In": 28.3, "Ti": 10.3, "Se": 27.9}}, "structure": {"cell": {"a": 18.861, "b": 3.616, "c": 9.157, "beta": 103.98}, "sites": [["In", "2a", 0, 0, 0], ["Ti", "2d", 0, 0.5, 0.5], ["Ti", "4i", 0.1503, 0, 0.4886], ["Ti", "4i", 0.2094, 0, 0.8522], ["Se", "4i", 0.0733, 0, 0.6745], ["Se", "4i", 0.2609, 0, 0.3425], ["Se", "4i", 0.3394, 0, 1.0019], ["Se", "4i", 0.4147, 0, 0.6846]], "relaxed_in": "r²SCAN", "starting_structure": "a calculated one, made by putting other elements into a structure from the Materials Project or the Crystallography Open Database and relaxing it with the learned potential PET-OMat"}, "ground_state": {"method": "r²SCAN", "program": "our DFT code", "energy_above_hull_meV_per_atom": 11, "magnetic_order": "ferromagnetic", "kind_of_order_is_decided_in_this_method": false}, "notes_on_the_results": {"notes": ["The remaining notes are on the crystal's structure and ground state.", "The magnetic order is undecided, since the lowest states are too close to rank with confidence."]}, "run_times": {"this_property": ["Our DFT code, r²SCAN single point with Bader charges (14 atoms, 480 k-points, spin-polarised): 1.9 min on 16 vCPUs (AMD EPYC)."]}}